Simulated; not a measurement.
{"formula": "Fe3PdAs4", "space_group": "Pm", "property": "orbital make-up of the electronic states", "method": {"name": "r²SCAN, with Löwdin's projections of the states", "program": "our DFT code", "known_error": "In our tests on 61 crystals, our DFT code and VASP agreed within 0.05 eV on a centre and 1 point on a share nine times in ten, but another choice of orbitals often changes a share by 10 to 60% of itself, and typically moves a centre by 0.1 eV, or by 0.3 for an early metal's d and 0.7 for a metal's p."}, "notes": ["Our DFT code projects the states on free atoms' orbitals, made orthogonal by Löwdin's method, and our own script averages over energy, so counts and shares are approximate.", "A shell's centre is the mean energy of the middle 80% of its filled states, over all its element's atoms, and its marks are the means around their 10% and 90% points. Its count includes its share of the bonds, so a formally empty shell has one too.", "Energies are from the Fermi level, and states are counted down to −12 eV, or −17 for As 4s and As 4p. A shell may have gaps between its marks, so its centre is a mean and needn't be a level. Weight in a distant band can pull a mark far out, and the centre too.", "Densities of states are of both spins, and are converged to about 5%, except beside narrow peaks and in dips. Those at the Fermi level are averaged over about 0.1 eV, so beside a steep edge they take in its tail.", "The rest of the states lies in shells that aren't named, such as most elements' outer s, or in no orbital, as between the atoms. Most metals' empty p shells aren't projected on, so their neighbours' counts and shares take in part of that weight.", "The remaining notes are on the crystal's structure and ground state.", "r²SCAN puts the magnetic metals Cr, Fe and Co too low in energy beside many of their compounds, so one that has been made can seem unstable, most of all where that element is among its competing phases.", "r²SCAN can give a metal moments that are too large, or that the real one lacks, and can choose the wrong order."], "structure": {"cell": {"a": 5.619, "b": 3.44, "c": 6.204, "beta": 90.07}, "sites": [["Fe", "1a", 0, 0, 0], ["Fe", "1a", 0.4985, 0, 0.9095], ["Fe", "1b", 0.5086, 0.5, 0.5023], ["Pd", "1b", 0.0109, 0.5, 0.4126], ["As", "1a", 0.3161, 0, 0.2773], ["As", "1a", 0.7848, 0, 0.6392], ["As", "1b", 0.2181, 0.5, 0.7903], ["As", "1b", 0.7075, 0.5, 0.1236]], "relaxed_in": "r²SCAN", "starting_structure": "a guess, made by putting other elements into another crystal's structure, and relaxing or resizing it with learned potentials"}, "values": {"filled_shells": {"Fe 3d": {"electrons_per_atom": 6.8, "centre_eV": -2.66, "lower_mark_eV": -4.8, "upper_mark_eV": -0.7}, "Pd 4d": {"electrons_per_atom": 9.1, "centre_eV": -4.06, "lower_mark_eV": -6.0, "upper_mark_eV": -1.9}, "As 4s": {"electrons_per_atom": 1.7, "centre_eV": -11.89, "lower_mark_eV": -13.6, "upper_mark_eV": -6.6}, "As 4p": {"electrons_per_atom": 3.6, "centre_eV": -4.39, "lower_mark_eV": -7.0, "upper_mark_eV": -1.5}}, "states_at_the_fermi_level_per_eV_per_atom": 0.3, "mean_states_per_eV_per_atom_in_ranges_from_the_fermi_level": {"−1.5 to 0 eV": 0.64, "−0.3 to 0 eV": 0.34, "0 to 0.3 eV": 0.39, "0 to 1.5 eV": 0.68}, "shares_at_the_fermi_level_percent": {"Fe 3d": 55, "As 4p": 27, "Pd 4d": 7, "As 4s": 6, "the rest": 5}, "states_at_the_fermi_level_per_eV_per_atom_of_its_element": {"Fe 3d": 0.44, "Pd 4d": 0.17, "As 4s": 0.038, "As 4p": 0.16}}, "ground_state": {"method": "r²SCAN", "program": "our DFT code", "energy_above_hull_meV_per_atom": 59, "magnetic_order": "ferrimagnetic"}, "notes_on_the_results": {"notes": ["Within 1.5 eV of the Fermi level the density of states, per eV and atom and averaged over about 0.1 eV, is highest (0.98) at +1.20 eV. Within 1.5 eV of the Fermi level it is lowest (0.28) at −0.05 eV."]}, "run_times": {"this_property": ["Our DFT code, r²SCAN single point with density of states (8 atoms, 420 k-points, 2,508-point k-mesh for the density of states, spin-polarised): 2.7 min on 16 vCPUs (AMD EPYC)."]}}